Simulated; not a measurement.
{"property": "XPS core-level shifts at a defect", "host": "β-Ga₂O₃", "formula": "Ga2O3", "space_group": "C2/m", "defect": "Li on a site of Ga next to Si on a site of Ga", "symbol": "Li_Ga–Si_Ga(-1)", "charge": -1, "series": ["Core-level shifts of Si in β-Ga₂O₃", "Core-level shifts of Li in β-Ga₂O₃", "Core-level shifts of the host's atoms around a guest on a site of Ga next to Si on a site of Ga in β-Ga₂O₃"], "method": "Every value is calculated by DFT, and not measured, in the plane-wave PAW program VASP 6.6.1. The cell has 170 sites, on a lattice from r²SCAN in our DFT code, with one mean-value k-point, a cutoff of 410 eV, a finer grid for the density than usual and the PAW files Ga_d_GW, Li_GW, O and Si_GW. The start is the lowest state of this charge in an earlier search of many sites, shapes and spins, in r²SCAN and HSE06. Its relaxation is in the meta-GGA r²SCAN, as a closed shell. That state's bonds, charges and core levels are used to choose at most three atoms, within 5.5 Å of the defect. On that structure, r²SCAN, the screened hybrid HSE06 and the GGA PBEsol give each one's binding energy as the difference of two total energies (ΔSCF), without and with a whole core hole. Its electron leaves the cell, the valence electrons relax, and the atoms and the other core electrons are held. The hole has no spin, and there is no spin–orbit coupling. Such an energy holds a constant of the PAW file, so only its shift is given, from a reference in the same supercell. Our own code aligns each cell with the perfect one by its far atoms' core levels, and takes out the potential of a charged defect's images, as Kumagai and Oba's point charges (Phys. Rev. B 89, 195205) in the crystal's calculated static permittivity. Bader charges are from critic2, with the smooth valence density summed in the whole density's basins, so they can differ from all-electron ones. The warm-ups start from neutral atoms' density, which in a charged cell draws a harmless warning from VASP's mixer (BRMIX).", "definitions": "A positive shift is to a higher binding energy. It's that between two peaks of one sample, with one Fermi level, in the limit of few defects. A defect that moves the Fermi level also moves all the peaks together, which isn't counted. A charged defect's own potential is counted, with no screening by free carriers or by a nearby defect of the other sign. The initial-state part is from the Kohn–Sham core level in the ground state, and the screening part is the rest, which is negative where the electrons screen the hole better than at the reference. The final state is the one that an SCF with a closed shell reached, and there are no satellites, widths or intensities. Few atoms lie beside a dilute defect, so a shift doesn't show that its peak could be seen. A small v is a vacancy.", "lab_check": "This method missed its lab check, whose mark was a mean miss of 25%. On 36 shifts of a host's atom with one or two known bonds changed, r²SCAN's mean miss was 0.63 eV, or 56% of the measured shifts' mean size (59% in HSE06 and 52% in PBEsol). Of the 34 that were measured at 0.3 eV or more, it gave 33 the right sign and 1 almost no shift, but it gave the smaller shift of Si–H in silicon the wrong sign. All are lines of O, C, Si, Ge or As, so no metal's line was checked, and none was measured at a lone defect in a bulk crystal. They are of the same bond at a surface, at an interface or in a film, where its strain, screening and charge differ. Our shift was too large in 13 of the 14 where our defect was charged (mostly O–H), and too small in 15 of the 22 where it was neutral. On 6 shifts between two forms of a guest, mostly in heavily doped or implanted samples, r²SCAN's mean miss was 2.55 eV (89%), with every sign right. Most of that miss is from two shifts in SiO₂ between forms of opposite charge, which it made about 2.5 times too large.", "known_error": "In our tests in r²SCAN, a cell about twice as large moved 35 shifts at 16 charged defects by a mean 0.02 eV (1.5% of their mean size) and at most 0.08, and 12 shifts at 6 neutral ones by a mean 0.04 eV (6%) and at most 0.15, at a deep defect in silicon. A cutoff of 600 eV with harder PAW files for the light elements moved 20 shifts by a mean 0.01 eV (0.7%). Like atoms' core levels in the perfect cells differ by up to 0.04 eV, and mostly by under 0.01, so a shift of under 0.1 eV means little. Searching 61 defects again, with three times the random moves, found a lower state at 7 of their 183 stable charges (4%).", "notes": ["In our tests on a few gas molecules, the frozen core of this PAW file for Si made Si 2p shifts about 10% larger than all-electron ΔSCF's in PySCF with bonds to F or Cl, and about 20% with bonds to O."], "lines": [{"line": "Si 2p", "atom": "Si1", "which": "the defect's own Si", "neighbours_in_r²SCAN": "4 O at 1.61 to 1.68 Å", "Bader_charge_in_r²SCAN_e": 3.2, "against": "the line of Si_Ga(+1) in the same crystal", "shift_eV": {"r²SCAN": -0.83, "HSE06": -0.84, "PBEsol": -0.81}, "agreement_between_methods": "The three methods agree on the sign. They span 0.03 eV, or 4% of their mean size.", "parts_in_r²SCAN_eV": {"initial_state": -0.85, "screening": 0.02}, "alignment_and_images_included_in_r²SCAN_eV": -0.67, "reference_sites_in_r²SCAN": [{"neighbours": "4 O at 1.65 to 1.66 Å", "Bader_charge_e": 3.2}]}, {"line": "Li 1s", "atom": "Li2", "which": "the defect's own Li", "neighbours_in_r²SCAN": "6 O at 2.00 to 2.25 Å", "Bader_charge_in_r²SCAN_e": 0.87, "against": "the line of Li_Ga(-2) in the same crystal", "shift_eV": {"r²SCAN": 0.54, "HSE06": 0.55, "PBEsol": 0.52}, "agreement_between_methods": "The three methods agree on the sign. They span 0.03 eV, or 6% of their mean size.", "parts_in_r²SCAN_eV": {"initial_state": 0.5, "screening": 0.04}, "alignment_and_images_included_in_r²SCAN_eV": 0.31, "reference_sites_in_r²SCAN": [{"neighbours": "6 O at 1.98 to 2.26 Å", "Bader_charge_e": 0.87}]}, {"line": "O 1s", "atom": "O6", "which": "the O whose bonds the defect changes most, or one of several such, which is on or near a site of its own, 1.7 Å from the nearest part of the defect", "neighbours_in_r²SCAN": "1 Si at 1.68 Å and 2 Ga at 2.05 to 2.22 Å", "Bader_charge_in_r²SCAN_e": -1.51, "against": "the line of O on the same kind of site in the perfect crystal", "shift_eV": {"r²SCAN": 0.18, "HSE06": 0.17, "PBEsol": 0.09}, "shift_from_the_mean_line_of_all_its_sites_eV": {"r²SCAN": 0.28, "HSE06": 0.27, "PBEsol": 0.2}, "agreement_between_methods": "The three methods don't settle the sign, as at least one is within 0.1 eV of zero. They span 0.09 eV, or 61% of their mean size.", "parts_in_r²SCAN_eV": {"initial_state": -0.12, "screening": 0.3}, "alignment_and_images_included_in_r²SCAN_eV": -0.36, "reference_sites_in_r²SCAN": [{"is_this_atom's": true, "share": 0.33, "neighbours": "4 Ga at 1.87 to 2.08 Å", "Bader_charge_e": -1.31, "shift_from_the_mean_eV": 0.1}, {"share": 0.33, "neighbours": "3 Ga at 1.84 to 1.94 Å", "Bader_charge_e": -1.3, "shift_from_the_mean_eV": 0.12}, {"share": 0.33, "neighbours": "3 Ga at 1.84 to 1.94 Å", "Bader_charge_e": -1.3, "shift_from_the_mean_eV": -0.22}]}], "structure_in_r²SCAN": {"shape": "One Si lies on a 4-fold site of Ga, with 4 O at 1.61 to 1.68 Å. One Li lies on a 6-fold site of Ga, with 6 O at 2.00 to 2.25 Å. Those two atoms are 3.39 Å apart. The site of Ga that holds Si is of kind 1 of 2, which has 4 O at 1.84 to 1.87 Å in the perfect crystal. The site of Ga that holds Li is of kind 2 of 2, which has 6 O at 1.94 to 2.07 Å in the perfect crystal.", "largest_force_eV_per_Å": 0.03, "triplet_above_the_closed_shell_at_this_structure_and_k_point_eV": 3.48, "nearest_and_most_shifted_atoms": {"columns": "atom, x, y and z (Å from the defect's middle), Bader charge (e), and initial-state shift (eV; Ga 2p, Li 1s, O 1s and Si 2p) from its own site in the perfect crystal, or for one of the defect's own atoms from its reference", "rows": ["Si1 -1.491 0.747 -0.293 +3.20 -0.85", "Li2 1.491 -0.747 0.294 +0.87 +0.50", "O3 -0.636 -0.594 -0.047 -1.49 -0.60", "O4 -0.596 2.114 -0.034 -1.48 +0.19", "O5 -1.939 0.772 -1.890 -1.50 +0.15", "O6 -2.715 0.786 0.852 -1.51 -0.12", "O7 1.870 -2.348 -0.841 -1.31 -1.40", "O8 1.922 0.840 -0.852 -1.31 -1.36", "O9 3.390 -0.761 1.144 -1.31 -1.18", "O10 1.281 0.883 1.797 -1.30 -1.05", "O11 1.267 -2.400 1.798 -1.31 -1.12", "Ga12 1.468 2.183 0.353 +1.99 -0.50", "Ga13 -1.463 -2.220 -0.265 +1.92 -0.21", "Ga14 1.435 -3.728 0.345 +1.99 -0.72", "Ga15 -1.491 3.747 -0.266 +1.91 +0.06", "Ga16 3.125 0.728 2.421 +2.00 -0.63", "Ga17 3.107 -2.251 2.417 +2.00 -0.65"]}, "references": {"Li_Ga(-2)": "One Li lies on a 6-fold site of Ga, with 6 O at 1.98 to 2.26 Å. The site of Ga that holds Li is of kind 2 of 2, which has 6 O at 1.94 to 2.07 Å in the perfect crystal.", "Si_Ga(+1)": "One Si lies on a 4-fold site of Ga, with 4 O at 1.65 to 1.66 Å. The site of Ga that holds Si is of kind 1 of 2, which has 4 O at 1.84 to 1.87 Å in the perfect crystal."}, "primitive_cell_Å": ["0.0000 3.0398 0.0000", "-1.3888 0.0000 5.6410", "6.1283 -1.5199 0.0022"], "supercell_matrix": [[-2, -2, -1], [-4, 1, 0], [1, -1, -2]], "nearest_image_Å": 12.6}, "run_times": ["r²SCAN relaxation in VASP, with core levels and a triplet's single point, 3 runs (170 atoms): 1,752 to 1,922 s each on 16 vCPUs (AMD EPYC).", "r²SCAN relaxation of the perfect cell in VASP, with core levels (170 atoms): 1,010 s on 16 vCPUs (AMD EPYC).", "r²SCAN single point in VASP, and its Bader charges in critic2, 4 runs (170 atoms): 614 to 847 s each on 16 vCPUs (AMD EPYC).", "r²SCAN single points without a core hole and with each, in VASP, from a semilocal warm-up, 4 runs (170 atoms): 930 to 1,673 s each on 16 vCPUs (AMD EPYC).", "HSE06 single point without a core hole, in VASP, from a semilocal warm-up, 4 runs (170 atoms): 2,111 to 3,724 s each on 16 vCPUs (AMD EPYC, Intel Xeon).", "HSE06 single point with a core hole, in VASP, from a semilocal warm-up, 8 runs (170 atoms): 2,175 to 3,645 s each on 16 vCPUs (AMD EPYC, Intel Xeon).", "PBEsol single points without a core hole and with each, in VASP, from a semilocal warm-up, 4 runs (170 atoms): 421 to 786 s each on 16 vCPUs (AMD EPYC).", "PBEsol single point without a core hole, in VASP, from a semilocal warm-up (170 atoms): 371 s on 16 vCPUs (AMD EPYC)."]}